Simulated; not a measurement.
{"formula": "Fe2As", "space_group": "P4/nmm", "property": "relaxed structure and ground state", "method": {"name": "AM05", "program": "VASP 6.6.1", "in_general": "The crystal is relaxed with density functional theory in VASP, a plane-wave PAW code, using AM05, a GGA functional, with spin. DFT starts from a learned potential's guess (PET-MAD or PET-OMat) where that lies near the starting structure, and from the starting structure too where the guess goes far. A few collinear magnetic orders are tried wherever a moment survives, and the relaxation keeps the starting symmetry unless such an order lowers it. All this is at 0 K, for perfectly ordered crystals, without zero-point energy, spin–orbit coupling, a Hubbard U or long-range dispersion forces. VASP gives the energies, forces and stresses, and our own optimiser moves the atoms and the cell, with the stress corrected for the finite cutoff."}, "values": {"volume_Å3_per_atom": 12.09, "density_g_per_cm3": 8.54, "formation_energy_eV_per_atom": -0.12, "band_gap_eV": 0.0, "magnetic_order": "antiferromagnetic", "net_spin_moment_μB_per_formula_unit": 0.0, "largest_atomic_spin_moment_μB": 1.97}, "structure": {"origin_choice": 2, "cell": {"a": 3.543, "c": 5.778}, "sites": [["Fe", "2a", 0.75, 0.25, 0], ["Fe", "2c", 0.25, 0.25, 0.3302], ["As", "2c", 0.25, 0.25, 0.7333]], "relaxed_in": "AM05", "starting_structure": "a measured one from the Crystallography Open Database", "before_relaxation": {"space_group": "P4/nmm", "origin_choice": 2, "cell": {"a": 3.627, "c": 5.973}, "sites": [["Fe", "2a", 0.75, 0.25, 0], ["Fe", "2c", 0.25, 0.25, 0.33], ["As", "2c", 0.25, 0.25, 0.735]]}}, "measured": ["Measured at an unlisted temperature: a = 3.627 Å and c = 5.973 Å (Arkiv foer Kemi, Mineralogi och Geologi, B 12, 1, 1935; COD 1011298). Cells that old were often given in kX units, and so may be 0.2% too short. The relaxed volume is 7.7% smaller. In the measured cell, the relaxed fractional coordinates put every atom within 0.01 Å of its measured place."], "notes_on_the_results": {"notes": ["Relaxed Fe₂As: space group P4/nmm, 6 atoms in the primitive cell, 12.09 Å³ per atom, 8.54 g/cm³", "Neighbours: Fe1 has 4 As at 2.35 Å and 8 Fe (4 at 2.51 and 4 at 2.60 Å) [FeAs₄ tetrahedron, angles 98 to 116°]. Fe2 has 5 As (1 at 2.33 and 4 at 2.53 Å) and 4 Fe at 2.60 Å. As has 9 Fe (1 at 2.33, 4 at 2.35 and 4 at 2.53 Å).", "DFT ends in this structure both from the starting structure and from a learned potential's guess.", "Formation energy: −0.120 eV per atom, from hcp Fe (space group P6_3/mmc, antiferromagnetic in AM05, unlike the real metal; AM05 puts this form 46 meV per atom lower than bcc Fe) and grey As (space group R-3m).", "Magnetism: antiferromagnetic, with no net moment. Spins are parallel out to 2.60 Å, and opposed in all of the Fe2–Fe2 pairs at 3.18 Å and in none of the Fe1–Fe1 pairs at 3.54 Å. The spins form (001) layers 2.0 Å apart, three up and three down. The moments within atomic spheres, whose radii are about 0.4 of each atom's shortest bond and so grow with it, are Fe1 ±1.13, Fe2 ±1.97 μB.", "This is the lowest state found from 19 collinear starts. On the structure relaxed from parallel spins, rougher runs with fewer k-points give the states these energies in meV per Fe, by the share of pairs that are opposed: this order (none of Fe1–Fe1 at 2.52 Å, none of Fe1–Fe2 at 2.58 Å and all of Fe2–Fe2 at 3.23 Å), −11.6; parallel, 0; half of Fe1–Fe1 at 2.52 Å, 1/4 of Fe1–Fe2 at 2.58 Å and half of Fe2–Fe2 at 3.23 Å, +50. With each relaxed and with the full k-points, this state lies 13.3 meV per Fe below parallel spins. The list leaves out further states, from +51 up.", "Band gap (AM05): none, so it is a metal. The density of states at the Fermi level, averaged over about 0.1 eV, is 0.95 per eV per atom."]}, "run_times": {"this_calculation": ["VASP, AM05 single point, 28 runs: from 20 s (6 atoms, 384 k-points, light settings) to 43 min (12 atoms, 144 k-points, spin-polarised, light settings) on 16 vCPUs, summing to 2.2 h.", "The learned potential PET-OMat, finite-difference Hessian to precondition DFT's relaxation, 5 runs: from 8 s (12 atoms) to 16 s (6 atoms) on 4 vCPUs (AMD EPYC), summing to 57 s.", "VASP, AM05 relaxation, 5 runs (spin-polarised): from 2.4 min (6 atoms, 294 k-points, 4 steps) to 8.2 min (12 atoms, 144 k-points, 4 steps) on 16 vCPUs, summing to 26 min.", "VASP, AM05 single point with band energies (12 atoms, 324 k-points, bands at 102 k-points, spin-polarised): 8.7 min on 16 vCPUs (Intel Xeon).", "Together these used 44 vCPU-hours."]}}